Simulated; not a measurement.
{"formula": "Ba3SrOs2O9", "space_group": "P-3m1", "property": "magnetic ordering temperature, exchange couplings and magnons", "method": {"name": "r²SCAN linear response, with a classical Monte Carlo", "program": "The DFT code and UppASD 6.0.2", "known_error": "On insulators it came within a fifth of the measured ordering temperature for 10 of 16 in our first test, but within a quarter for only 3 of 11 in a second, where it gave 0.5 to 5 times the measured one."}, "notes": ["The spins are turned slightly, with all the electrons free to relax, and the energy is mapped on E = −Σ J e·e over pairs of unit vectors, so a positive J favours parallel spins.", "The magnons are from linear spin-wave theory without anisotropy.", "The response is on a k-mesh of 100 points, with 162 empty bands and a smearing of 0.05 eV.", "Moments on 4d and 5d elements, here Os, often shrink when they're turned far, which this model leaves out. Of the insulators on which we first tested this response against measurement, only one had such spins.", "The Curie–Weiss temperature is much rougher than an ordering temperature, and can have the wrong sign where couplings compete.", "A coupling's neighbours are the number of such pairs that an atom of its first site has, on average.", "With the same couplings, quantum spins S would have mean-field and Curie–Weiss temperatures (S + 1)/S times as large as these classical ones.", "An element's sites are numbered as they come in the structure.", "The values leave out spin–orbit coupling.", "The remaining notes are on the crystal's structure and ground state.", "With spin–orbit coupling a gap in r²SCAN is usually too narrow, so it needn't be nearer the real one than the gap without.", "The magnetic orders were compared without spin–orbit coupling, which is strong on Os, and can change which is lowest.", "r²SCAN can choose the wrong magnetic order, or give one to a crystal that really has none."], "caution": "The crystal's structure or ground state is in some doubt; see the notes after the results.", "structure": {"cell": {"a": 5.896, "c": 7.352}, "sites": [["Ba", "1a", 0, 0, 0], ["Ba", "2d", "1/3", "2/3", 0.3246], ["Sr", "1b", 0, 0, 0.5], ["Os", "2d", "1/3", "2/3", 0.847], ["O", "3e", 0.5, 0, 0], ["O", "6i", 0.1818, 0.8182, 0.697]], "relaxed_in": "r²SCAN", "starting_structure": "a guess, made by putting other elements into another crystal's structure, and relaxing or resizing it with learned potentials"}, "values": {"neel_temperature_K": 400, "mean_field_temperature_K": 763, "curie_weiss_temperature_K": -913, "model_keeps_the_order": true, "magnon_bandwidth_meV": 152, "fastest_magnon_speed_km_per_s": 56, "slowest_magnon_speed_km_per_s": 44, "mean_spins_with_what_they_induce_μB": {"Os": 2.49}, "chief_couplings": [{"pair": "Os–Os", "distance_Å": 4.08, "neighbours": 3, "spins": "opposed", "J_meV": -68.1}, {"pair": "Os–Os", "distance_Å": 5.9, "neighbours": 6, "spins": "parallel", "J_meV": -3.5}, {"pair": "Os–Os", "distance_Å": 6.13, "neighbours": 3, "spins": "opposed", "J_meV": -3.5}]}, "ground_state": {"method": "r²SCAN", "program": "dft", "energy_above_hull_meV_per_atom": 0, "magnetic_order": "antiferromagnetic"}, "notes_on_the_results": {"notes": ["In this calculation it is an insulator. The moment on O2 (0.12 μB) counts as induced, and not as a spin.", "All of one atom's couplings add up to: Os +197 meV. In such a sum each counts as positive where it favours this order. The model fades them out between 7 and 14 Å, and each sum is of the faded ones, though the chief couplings are given whole. In the model, parallel spins lie 217 meV per spin above this order, with the structure held.", "In the model this order is stable against every small turn, so no spiral, canting or other order lies lower.", "The remaining notes are on the crystal's structure and ground state.", "Without a U, the gap in r²SCAN of a compound with moments on an open d shell can be several times too narrow."]}, "run_times": {"this_property": ["r²SCAN single point (15 atoms, 100 k-points, spin-polarised, light settings): 27 s on 4 vCPUs (Intel Xeon).", "r²SCAN single point with exchange couplings (15 atoms, 100 k-points, spin-polarised): 3.1 min on 16 vCPUs (Intel Xeon).", "UppASD, classical Heisenberg Monte Carlo temperature scan with the model's ground state and spin waves (2 spins and 110 couplings per cell, supercells of some thousands of spins): 18 s on 16 vCPUs (Intel Xeon).", "Together these used 56 vCPU-minutes."]}}